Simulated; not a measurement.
{"formula": "Co6AlSi", "space_group": "P4/mmm", "property": "magnetic ground state among collinear orders", "method": {"name": "r²SCAN", "program": "dft", "known_error": "On metals of V to Ni other than oxides and halides in our tests, it told rightly whether a magnet has a net moment or is an antiferromagnet in 82 of 96, made strong magnets' net moments 14% too large on average, and gave moments to 13 of 22 that have no magnetic order. Its competing phases and elements may have used one too. Put on one zero, their energies agreed within 0.13 meV per atom in nine of ten, but about one magnetic run in fifty ended in another state."}, "notes": ["The moments are spins alone, and a site's is that within a sphere whose radius is about 0.4 of its atom's shortest bond.", "A label such as Co1 counts that element's sites, in the structure's order.", "Moments that are too large can reverse the polarisation's sign, as they do in iron.", "r²SCAN puts the magnetic metals Cr, Fe and Co too low in energy beside many of their compounds, so one that has been made can seem unstable, most of all where that element is among its competing phases.", "In our tests r²SCAN made most magnetic metals' net moments too large, a few by over half. A weak moment can be several times too large, and even a large one may not be real."], "caution": "Some of these results are doubtful; see the notes after them.", "values": {"magnetic_order": "ferromagnetic", "kind_of_order_is_decided_in_this_method": true, "net_moment_μB_per_formula_unit": 9.02, "magnetisation_T": 1.2, "site_moments_μB": {"Co1": 1.95, "Co2": 1.95, "Co3": 1.47, "Al": -0.06, "Si": -0.05}, "spin_polarisation_at_fermi_level_percent": -24, "list_of_orders": [{"order": "parallel spins", "energy_meV_per_magnetic_atom": 0}, {"order": "spins opposed in none of the Co1–Co3 pairs at 2.40 Å, half of the Co2–Co3 pairs at 2.45 Å and all of the Co3–Co3 pairs at 2.89 Å", "energy_meV_per_magnetic_atom": 99}, {"order": "spins opposed in none of the Co1–Co3 pairs at 2.40 Å, all of the Co2–Co3 pairs at 2.45 Å and none of the Co3–Co3 pairs at 2.89 Å", "energy_meV_per_magnetic_atom": 151}]}, "structure": {"cell": {"a": 3.954, "c": 5.614}, "sites": [["Co", "1a", 0, 0, 0], ["Co", "1d", 0.5, 0.5, 0.5], ["Co", "4i", 0, 0.5, 0.2419], ["Al", "1b", 0, 0, 0.5], ["Si", "1c", 0.5, 0.5, 0]], "relaxed_in": "r²SCAN", "starting_structure": "a calculated one from the Open Quantum Materials Database"}, "ground_state": {"method": "r²SCAN", "program": "dft", "energy_above_hull_meV_per_atom": 18}, "notes_on_the_results": {"notes": ["By their coarse meshes of k-points, the list's energies can be several meV off.", "The polarisation is averaged over about 0.1 eV, and is negative since it favours the minority spin.", "Another structure of this formula, one built by analogy with a form of Ni₆AlSi, in space group P4/mmm too but with its atoms arranged differently, lies 8 meV per atom below the crystal.", "This is the lowest state found from 14 collinear starts. The list's distances and energies, per Co, are from rougher runs with fewer k-points, on the structure relaxed from parallel spins. An order that turns over less often, as with two layers up and two down, lies closer to parallel spins, at +76 meV per Co with the full k-points, but isn't counted as the best other state. The list leaves out further states, from +175 up."]}}